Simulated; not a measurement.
{"material": "YScO₃/Ba₀.₅Pb₀.₅TiO₃ on SrTiO₃(001)", "family": "junctions of perovskite oxides", "design": {"substrate": "SrTiO3", "face": "001", "first": "YScO3", "second": "Ba0.5Pb0.5TiO3"}, "junction": "YScO₃/Ba₀.₅Pb₀.₅TiO₃ on SrTiO₃(001)", "structure": "perovskite", "substrate": "SrTiO₃", "face": "(001)", "method": {"program": "dft", "version": "0.2.0 for most permittivities and relaxations of superlattices", "settings": "PAW at 520 eV. Each layer is relaxed in r²SCAN as a strained bulk crystal. Its band edges are those of a dielectric-dependent hybrid, which is PBE0 with its share of exact exchange set once to the inverse of the layer's electronic permittivity in r²SCAN. r²SCAN adds the shifts from a finer k-mesh and from spin–orbit coupling. The potentials at the atoms of an r²SCAN superlattice line up the two layers, whose middles are held while the interfaces relax, and the barriers are the mean of its two interfaces'."}, "check_against_measurements": {"summary": "The barrier for holes was compared with five measured junctions (Schafranek et al., 2011; Treske et al., 2015; Baniecki et al., 2017; Kim et al., 2019; Hoffmann et al., 2026), which are too few for a verdict. Two of the five are photoemission values that their authors think 0.3 and 0.4 eV too small, and two more junctions were left out since laboratories disagree. Its mean error was 0.58 eV in a value, more than the measured values' mean size of 0.34 eV, and 0.43 eV in a change between two junctions, which beats predicting no change (0.73 eV) only through one of the five. Two barriers calculated as 1.1 eV were measured as 0.16 and 0.30 eV, and one calculated as −0.54 eV as 0.15 eV. HSE06, which hadn't been chosen beforehand, did better on the same five, with 0.37 eV in a value and 0.16 eV in a change. The barrier for electrons did worse than predicting no change, with a mean error of 1.2 eV on six junctions, whose values were derived from valence offsets and gaps, or from tunnelling fits that their authors call underestimates (Kim et al., 2017 and 2019; Cho et al., 2021). Alloys and the gaps are unchecked.", "properties": {"barrier for holes": {"bar": "missed, with too few cases, an error in a change of 0.43 eV, against a bar of 0.35 and 0.73 for predicting no change, and an error in a value of 0.58 eV, against a bar of 0.17", "least_change_taken_as_resolved": "0.75 eV"}}, "failed": {"barrier for electrons": "an error in a change of 0.83 eV, against a bar of 0.13 and 0.27 for predicting no change"}}, "warnings": "An alloy is one small ordered cell, the interfaces are undoped, and the atoms don't vibrate. Whether a layer could be grown, or would relax its strain, separate or take another structure, is untested. Each bulk layer keeps a centre of inversion, so a ferroelectric is calculated unpolarised. The superlattice's free planes can polarise. In five junctions with a titanate, barring their moves in the plane changed the r²SCAN line-up by up to 0.05 eV. Relaxed in the DFT code's r²SCAN, eleven alloys' lattice constants lay from 0.1% below to 0.8% above the interpolated ones, so an alloy's strains can be out by that much. Two B cations in equal amounts are in rock-salt order, whose gap may be far from a random alloy's. The layers share an AO plane at one interface and a BO₂ plane at the other, and the barriers are the mean of the two. Those planes leave no charge even where the cations' valences differ, so any electron gas is left out.", "definitions": "The barrier for electrons is the second layer's conduction edge less the first's, and that for holes is the first's valence edge less the second's. Of the four methods, the last is the result, and the only one that the check against measurements speaks of. The substrate only sets the lattice in the plane. Strain is positive under tension, against a lattice that in an alloy is interpolated linearly between calculated ones.", "barriers_from_the_first_layer_into_the_second_eV": {"r²SCAN": {"electrons": -2.767, "holes": -0.491}, "HSE06": {"electrons": -2.945, "holes": -0.798}, "dielectric-dependent hybrid": {"electrons": -3.205, "holes": -1.137}, "that hybrid with spin–orbit coupling": {"electrons": -3.23, "holes": -1.14}}, "calculated_alignment": "straddling (type I)", "layers": [{"material": "YScO₃", "is_an_ordered_model_of_an_alloy": false, "strains_along_the_cell_vectors_in_the_plane_percent": [-0.9, -0.9], "principal_strains_in_the_plane_percent": [-0.9, -0.9], "strain_along_the_growth_percent": 1.2, "mean_bonds_A": {"Sc–O": 2.094}, "mean_B_O_B_angles_degrees": {"in the plane": 141.0, "across the plane": 137.8}, "electronic_permittivity_r2scan": 4.34, "share_of_exact_exchange": 0.23, "orbitals_of_the_edges_r2scan": {"valence": {"O 2p": 0.965, "Y 4p": 0.006, "Y 4d": 0.026}, "conduction": {"O 2p": 0.058, "Sc 3d": 0.841, "Y 4d": 0.101}}, "gap_eV": {"r²SCAN": 5.015, "HSE06": 6.294, "dielectric-dependent hybrid": 6.843, "that hybrid with spin–orbit coupling": 6.835}, "structure_before_relaxing_A": {"symbols": ["O", "O", "O", "O", "O", "O", "O", "O", "O", "O", "O", "O", "Sc", "Sc", "Sc", "Sc", "Y", "Y", "Y", "Y"], "cell": [[5.524, 0.0, 0.0], [0.0, 5.524, 0.0], [0.0, 0.0, 7.925734]], "positions": [[1.2429, 1.5191, -0.198139], [4.0049, 1.2429, 0.198139], [1.5191, 4.2811, -0.198139], [4.2811, 4.0049, 0.198139], [0.276206, 0.0, 1.981434], [2.485794, 2.762, 1.981434], [1.2429, 1.5191, 4.161006], [4.0049, 1.2429, 3.764728], [1.5191, 4.2811, 4.161006], [4.2811, 4.0049, 3.764728], [-0.276206, 0.0, 5.944301], [3.038206, 2.762, 5.944301], [0.0, 0.0, 0.0], [2.762, 2.762, 0.0], [0.0, 0.0, 3.962867], [2.762, 2.762, 3.962867], [2.762, 0.0, 1.981434], [0.0, 2.762, 1.981434], [2.762, 0.0, 5.944301], [0.0, 2.762, 5.944301]]}, "structure_after_relaxing_A": {"symbols": ["O", "O", "O", "O", "O", "O", "O", "O", "O", "O", "O", "O", "Sc", "Sc", "Sc", "Sc", "Y", "Y", "Y", "Y"], "cell": [[5.524, 0.0, 0.0], [0.0, 5.524, 0.0], [0.0, 0.0, 7.977825]], "positions": [[1.083969, 1.679674, 7.428888], [3.845969, 1.082326, 0.548937], [1.678031, 4.441674, 7.428888], [4.440031, 3.844326, 0.548937], [0.709903, 0.29932, 1.994456], [2.052097, 3.06132, 1.994456], [1.083969, 1.679674, 4.537849], [3.845969, 1.082326, 3.439976], [1.678031, 4.441674, 4.537849], [4.440031, 3.844326, 3.439976], [4.814097, -0.29932, 5.983369], [3.471903, 2.46268, 5.983369], [-0.0, 0.0, 0.0], [2.762, 2.762, 0.0], [0.0, -0.0, 3.988913], [2.762, 2.762, 3.988913], [2.865009, -0.308366, 1.994456], [-0.103009, 2.453634, 1.994456], [2.658991, 0.308366, 5.983369], [0.103009, 3.070366, 5.983369]]}}, {"material": "Ba₀.₅Pb₀.₅TiO₃", "is_an_ordered_model_of_an_alloy": true, "strains_along_the_cell_vectors_in_the_plane_percent": [-1.46, -1.46], "principal_strains_in_the_plane_percent": [-1.46, -1.46], "strain_along_the_growth_percent": 1.21, "mean_bonds_A": {"Ti–O": 1.971}, "mean_B_O_B_angles_degrees": {"in the plane": 179.4, "across the plane": 180.0}, "electronic_permittivity_r2scan": 6.72, "share_of_exact_exchange": 0.149, "orbitals_of_the_edges_r2scan": {"valence": {"O 2p": 0.739, "Pb 6s": 0.26}, "conduction": {"Ti 3d": 0.998}}, "gap_eV": {"r²SCAN": 1.756, "HSE06": 2.552, "dielectric-dependent hybrid": 2.501, "that hybrid with spin–orbit coupling": 2.465}, "structure_before_relaxing_A": {"symbols": ["O", "O", "O", "O", "O", "O", "O", "O", "O", "O", "O", "O", "Ti", "Ti", "Ti", "Ti", "Ba", "Pb", "Ba", "Pb"], "cell": [[5.524, 0.0, 0.0], [0.0, 5.524, 0.0], [0.0, 0.0, 7.999412]], "positions": [[1.2429, 1.5191, -0.199962], [4.0049, 1.2429, 0.199962], [1.5191, 4.2811, -0.199962], [4.2811, 4.0049, 0.199962], [0.276232, 0.0, 1.999853], [2.485768, 2.762, 1.999853], [1.2429, 1.5191, 4.199668], [4.0049, 1.2429, 3.799744], [1.5191, 4.2811, 4.199668], [4.2811, 4.0049, 3.799744], [-0.276232, 0.0, 5.999559], [3.038232, 2.762, 5.999559], [0.0, 0.0, 0.0], [2.762, 2.762, 0.0], [0.0, 0.0, 3.999706], [2.762, 2.762, 3.999706], [2.762, 0.0, 1.999853], [0.0, 2.762, 1.999853], [2.762, 0.0, 5.999559], [0.0, 2.762, 5.999559]]}, "structure_after_relaxing_A": {"symbols": ["O", "O", "O", "O", "O", "O", "O", "O", "O", "O", "O", "O", "Ti", "Ti", "Ti", "Ti", "Ba", "Pb", "Ba", "Pb"], "cell": [[5.524, 0.0, 0.0], [0.0, 5.524, 0.0], [0.0, 0.0, 8.024767]], "positions": [[1.37416, 1.387846, 8.024655], [4.149729, 1.387726, 0.000211], [1.374271, 4.136274, 8.024557], [4.14984, 4.136154, 0.000113], [0.000248, -8.2e-05, 2.006192], [2.761633, 2.762015, 2.006192], [1.37416, 1.387846, 4.012496], [4.149729, 1.387726, 4.012173], [1.374271, 4.136274, 4.012594], [4.14984, 4.136154, 4.012271], [5.523752, 8.2e-05, 6.018575], [2.762367, 2.761985, 6.018575], [-0.0, 0.0, 0.0], [2.762, 2.762, 0.0], [-0.0, 0.0, 4.012384], [2.762, 2.762, 4.012384], [2.762056, -6e-06, 2.006192], [0.000102, 2.761954, 2.006192], [2.761944, 6e-06, 6.018575], [-0.000102, 2.762046, 6.018575]]}}], "superlattice": {"thicknesses_A": {"Ba₀.₅Pb₀.₅TiO₃": 22.1, "YScO₃": 25.9}, "atoms_held": [1, 3, 6, 8, 11, 14, 17, 20, 23, 26, 29, 31, 34, 36, 39, 42, 45, 48, 51, 53, 56, 59, 63, 66, 70, 73, 76, 79, 82, 85, 89, 92, 95, 98, 102, 105, 108, 111, 115, 118], "structure_before_relaxing_A": {"symbols": ["O", "O", "O", "O", "O", "O", "O", "O", "O", "O", "O", "O", "O", "O", "O", "O", "O", "O", "O", "O", "O", "O", "O", "O", "O", "O", "O", "O", "O", "O", "O", "O", "O", "Ti", "Ti", "Ti", "Ti", "Ti", "Ti", "Ti", "Ti", "Ti", "Ti", "Ti", "Ba", "Ba", "Ba", "Pb", "Pb", "Pb", "Ba", "Ba", "Pb", "Pb", "Pb", "O", "O", "O", "O", "O", "O", "O", "O", "O", "O", "O", "O", "O", "O", "O", "O", "O", "O", "O", "O", "O", "O", "O", "O", "O", "O", "O", "O", "O", "O", "O", "O", "O", "O", "O", "O", "O", "O", "O", "Sc", "Sc", "Sc", "Sc", "Sc", "Sc", "Sc", "Sc", "Sc", "Sc", "Sc", "Sc", "Sc", "Y", "Y", "Y", "Y", "Y", "Y", "Y", "Y", "Y", "Y", "Y", "Y", "Y"], "cell": [[5.524, 0.0, 0.0], [0.0, 5.524, 0.0], [0.0, 0.0, 47.996041]], "positions": [[1.37416, 1.387846, 47.995928], [1.37416, 1.387846, 8.024655], [1.37416, 1.387846, 16.049422], [4.149729, 1.387726, 8.024978], [4.149729, 1.387726, 16.049745], [1.374271, 4.136274, 47.99583], [1.374271, 4.136274, 8.024557], [1.374271, 4.136274, 16.049324], [4.14984, 4.136154, 8.02488], [4.14984, 4.136154, 16.049647], [0.000248, 5.523918, 2.006192], [0.000248, 5.523918, 10.030959], [0.000248, 5.523918, 18.055726], [2.761633, 2.762015, 2.006192], [2.761633, 2.762015, 10.030959], [2.761633, 2.762015, 18.055726], [1.37416, 1.387846, 4.012496], [1.37416, 1.387846, 12.037263], [1.37416, 1.387846, 20.06203], [4.149729, 1.387726, 4.012173], [4.149729, 1.387726, 12.03694], [4.149729, 1.387726, 20.061707], [1.374271, 4.136274, 4.012594], [1.374271, 4.136274, 12.037361], [1.374271, 4.136274, 20.062128], [4.14984, 4.136154, 4.012271], [4.14984, 4.136154, 12.037038], [4.14984, 4.136154, 20.061805], [5.523752, 8.2e-05, 6.018575], [5.523752, 8.2e-05, 14.043342], [2.762367, 2.761985, 6.018575], [2.762367, 2.761985, 14.043342], [2.762367, 2.761985, 22.068109], [0.0, 0.0, -0.0], [0.0, 0.0, 8.024767], [0.0, 0.0, 16.049534], [2.762, 2.762, 8.024767], [2.762, 2.762, 16.049534], [0.0, 0.0, 4.012384], [0.0, 0.0, 12.037151], [0.0, 0.0, 20.061918], [2.762, 2.762, 4.012384], [2.762, 2.762, 12.037151], [2.762, 2.762, 20.061918], [2.762056, 5.523994, 2.006192], [2.762056, 5.523994, 10.030959], [2.762056, 5.523994, 18.055726], [0.000102, 2.761954, 2.006192], [0.000102, 2.761954, 10.030959], [0.000102, 2.761954, 18.055726], [2.761944, 6e-06, 6.018575], [2.761944, 6e-06, 14.043342], [5.523898, 2.762046, 6.018575], [5.523898, 2.762046, 14.043342], [5.523898, 2.762046, 22.068109], [1.083969, 1.679674, 23.513628], [1.083969, 1.679674, 31.491453], [1.083969, 1.679674, 39.469278], [3.845969, 1.082326, 24.611502], [3.845969, 1.082326, 32.589327], [3.845969, 1.082326, 40.567152], [3.845969, 1.082326, 0.548937], [1.678031, 4.441674, 23.513628], [1.678031, 4.441674, 31.491453], [1.678031, 4.441674, 39.469278], [4.440031, 3.844326, 24.611502], [4.440031, 3.844326, 32.589327], [4.440031, 3.844326, 40.567152], [4.440031, 3.844326, 0.548937], [0.709903, 0.29932, 26.057021], [0.709903, 0.29932, 34.034846], [0.709903, 0.29932, 42.012671], [2.052097, 3.06132, 26.057021], [2.052097, 3.06132, 34.034846], [2.052097, 3.06132, 42.012671], [1.083969, 1.679674, 28.600414], [1.083969, 1.679674, 36.578239], [1.083969, 1.679674, 44.556064], [3.845969, 1.082326, 27.502541], [3.845969, 1.082326, 35.480366], [3.845969, 1.082326, 43.458191], [1.678031, 4.441674, 28.600414], [1.678031, 4.441674, 36.578239], [1.678031, 4.441674, 44.556064], [4.440031, 3.844326, 27.502541], [4.440031, 3.844326, 35.480366], [4.440031, 3.844326, 43.458191], [4.814097, 5.22468, 22.068109], [4.814097, 5.22468, 30.045934], [4.814097, 5.22468, 38.023759], [4.814097, 5.22468, 46.001584], [3.471903, 2.46268, 30.045934], [3.471903, 2.46268, 38.023759], [3.471903, 2.46268, 46.001584], [0.0, 0.0, 24.062565], [0.0, 0.0, 32.04039], [0.0, 0.0, 40.018215], [2.762, 2.762, 24.062565], [2.762, 2.762, 32.04039], [2.762, 2.762, 40.018215], [2.762, 2.762, -0.0], [0.0, 0.0, 28.051478], [0.0, 0.0, 36.029303], [0.0, 0.0, 44.007128], [2.762, 2.762, 28.051478], [2.762, 2.762, 36.029303], [2.762, 2.762, 44.007128], [2.865009, 5.215634, 26.057021], [2.865009, 5.215634, 34.034846], [2.865009, 5.215634, 42.012671], [5.420991, 2.453634, 26.057021], [5.420991, 2.453634, 34.034846], [5.420991, 2.453634, 42.012671], [2.658991, 0.308366, 22.068109], [2.658991, 0.308366, 30.045934], [2.658991, 0.308366, 38.023759], [2.658991, 0.308366, 46.001584], [0.103009, 3.070366, 30.045934], [0.103009, 3.070366, 38.023759], [0.103009, 3.070366, 46.001584]]}, "structure_after_relaxing_A": {"symbols": ["O", "O", "O", "O", "O", "O", "O", "O", "O", "O", "O", "O", "O", "O", "O", "O", "O", "O", "O", "O", "O", "O", "O", "O", "O", "O", "O", "O", "O", "O", "O", "O", "O", "Ti", "Ti", "Ti", "Ti", "Ti", "Ti", "Ti", "Ti", "Ti", "Ti", "Ti", "Ba", "Ba", "Ba", "Pb", "Pb", "Pb", "Ba", "Ba", "Pb", "Pb", "Pb", "O", "O", "O", "O", "O", "O", "O", "O", "O", "O", "O", "O", "O", "O", "O", "O", "O", "O", "O", "O", "O", "O", "O", "O", "O", "O", "O", "O", "O", "O", "O", "O", "O", "O", "O", "O", "O", "O", "O", "Sc", "Sc", "Sc", "Sc", "Sc", "Sc", "Sc", "Sc", "Sc", "Sc", "Sc", "Sc", "Sc", "Y", "Y", "Y", "Y", "Y", "Y", "Y", "Y", "Y", "Y", "Y", "Y", "Y"], "cell": [[5.524, 0.0, 0.0], [0.0, 5.524, 0.0], [0.0, 0.0, 47.996041]], "positions": [[1.128674, 1.52302, 47.495651], [1.37416, 1.387846, 8.024655], [1.384619, 1.345883, 16.024869], [4.149729, 1.387726, 8.024978], [4.144997, 1.363643, 16.089478], [1.592431, 4.402405, 47.476264], [1.374271, 4.136274, 8.024557], [1.350373, 4.088507, 16.007506], [4.14984, 4.136154, 8.02488], [4.135638, 4.103555, 16.092342], [0.083207, 5.475467, 1.954035], [0.000248, 5.523918, 10.030959], [0.084694, 5.437671, 18.045963], [2.727348, 2.753564, 2.058818], [2.761633, 2.762015, 10.030959], [2.618791, 2.790272, 18.081979], [1.410692, 1.329861, 4.053729], [1.37416, 1.387846, 12.037263], [1.334083, 1.414362, 20.323045], [4.168248, 1.342018, 3.997454], [4.149729, 1.387726, 12.03694], [4.055844, 1.256577, 19.92366], [1.387852, 4.102329, 4.057606], [1.374271, 4.136274, 12.037361], [1.625432, 4.324545, 20.412715], [4.186584, 4.097632, 3.969951], [4.14984, 4.136154, 12.037038], [4.310128, 4.005598, 19.896322], [5.503494, -0.046044, 6.016325], [5.523752, 8.2e-05, 14.043342], [2.834246, 2.761366, 6.037517], [2.762367, 2.761985, 14.043342], [3.145124, 2.574013, 21.966076], [-0.096373, 0.036349, -0.090794], [0.0, 0.0, 8.024767], [-0.004776, 0.070722, 16.070808], [2.762, 2.762, 8.024767], [2.73089, 2.810339, 16.056309], [-0.032459, 0.048335, 4.019251], [0.0, 0.0, 12.037151], [-0.081013, 0.105367, 20.146173], [2.680742, 2.774711, 3.99601], [2.762, 2.762, 12.037151], [2.824424, 2.889398, 20.113298], [2.729215, 5.508238, 2.030038], [2.762056, 5.523994, 10.030959], [2.738931, 5.561582, 18.054373], [-0.105336, 2.868291, 2.098178], [0.000102, 2.761954, 10.030959], [-0.018648, 2.90353, 17.972647], [2.746728, 0.003449, 6.029965], [2.761944, 6e-06, 14.043342], [5.432898, 2.823748, 6.045563], [5.523898, 2.762046, 14.043342], [5.616313, 2.888811, 22.053379], [1.263488, 1.574232, 23.589106], [1.083969, 1.679674, 31.491453], [1.087997, 1.678741, 39.459279], [3.994777, 1.13308, 24.563829], [3.845969, 1.082326, 32.589327], [3.854128, 1.095342, 40.567378], [3.893933, 1.0133, 0.028011], [1.895125, 4.539705, 23.609234], [1.678031, 4.441674, 31.491453], [1.67271, 4.441266, 39.459211], [4.500218, 3.865171, 24.637446], [4.440031, 3.844326, 32.589327], [4.431879, 3.857538, 40.565222], [4.556926, 3.827964, 0.097071], [0.761822, 0.281718, 26.0768], [0.709903, 0.29932, 34.034846], [0.726266, 0.315817, 41.99985], [2.088413, 3.067319, 26.053529], [2.052097, 3.06132, 34.034846], [2.034738, 3.073316, 41.993527], [1.104044, 1.676877, 28.593343], [1.083969, 1.679674, 36.578239], [1.078945, 1.686706, 44.574552], [3.88205, 1.094977, 27.464111], [3.845969, 1.082326, 35.480366], [3.85754, 1.094382, 43.450386], [1.678543, 4.42323, 28.630202], [1.678031, 4.441674, 36.578239], [1.694693, 4.458845, 44.541379], [4.459245, 3.847903, 27.501503], [4.440031, 3.844326, 35.480366], [4.432911, 3.863628, 43.448142], [5.003582, 5.51074, 22.00472], [4.816959, 5.225917, 30.045214], [4.814097, 5.22468, 38.023759], [4.911649, 5.277558, 45.976151], [3.48295, 2.45786, 30.043688], [3.471903, 2.46268, 38.023759], [3.406663, 2.523859, 45.929477], [0.123515, -0.048553, 24.098494], [0.0, 0.0, 32.04039], [0.003988, 0.006016, 40.010869], [2.797918, 2.772495, 24.100477], [2.762, 2.762, 32.04039], [2.756716, 2.767239, 40.011158], [2.809938, 2.804985, -0.083425], [0.022266, -0.006809, 28.054989], [0.0, 0.0, 36.029303], [0.034332, 0.005431, 43.97269], [2.784577, 2.77054, 28.050137], [2.762, 2.762, 36.029303], [2.734282, 2.767945, 43.974586], [2.929654, 5.235362, 25.984977], [2.865009, 5.215634, 34.034846], [2.881845, 5.220687, 42.01059], [5.451909, 2.435481, 26.076312], [5.420991, 2.453634, 34.034846], [5.402996, 2.462042, 42.006406], [2.703104, 0.314987, 22.021349], [2.66333, 0.306689, 30.050979], [2.658991, 0.308366, 38.023759], [2.67827, 0.315695, 46.003394], [0.116526, 3.070825, 30.04046], [0.103009, 3.070366, 38.023759], [0.067917, 3.068301, 46.041251]]}}, "run_times": ["r²SCAN relaxation of a strained layer in the DFT code, 4 runs (20 atoms): 26 to 98 s each on 16 vCPUs (AMD EPYC, Intel Xeon).", "r²SCAN bands and permittivity of a strained layer in the DFT code, 2 runs (20 atoms): 51 to 89 s each on 16 vCPUs (AMD EPYC).", "r²SCAN, HSE06, dielectric-dependent hybrid and spin–orbit levels of a strained layer in the DFT code, 2 runs (20 atoms): 94 to 130 s each on 16 vCPUs (AMD EPYC).", "r²SCAN relaxation of the superlattice (120 atoms): 569 s on 16 vCPUs (Intel Xeon)."]}